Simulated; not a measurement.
{"defect": "interstitial H", "place": "4.9 Å into the amorphous Al₂O₃ from interface 2, bixbyite In₂O₃(001) over amorphous Al₂O₃", "stack": "amorphous Al₂O₃ on bixbyite In₂O₃(001)", "series": ["interstitial H in a stack of amorphous Al₂O₃ on bixbyite In₂O₃(001), by its depth at interface 1, bixbyite In₂O₃(001) under amorphous Al₂O₃"], "model": "The clean cell has 230 atoms and is 10.2 × 10.2 Å in the plane. It repeats 15 Å of bixbyite In₂O₃ and 12 Å of amorphous Al₂O₃, with no vacuum. The periodic stack has 15 Å of bixbyite In₂O₃(001), at its own lattice, and 12 Å of amorphous Al₂O₃, with two abrupt interfaces and no hydrogen. The glass was melted and quenched between the crystal's faces, with springs to keep the crystal whole, on the learned potential NEP89, and then annealed on the learned potential PET-MAD, while a restraint kept the layers from polarising along the normal. This one was chosen from 8 that r²SCAN relaxed, by their energies, gaps, built-in fields and odd coordinations. r²SCAN aged it by keeping whichever of 140 local disturbances lowered it, and relaxed its atoms and its period. It is one model of many possible local structures. The disorder of so small a cell leaves a built-in field of about 0.5 V/nm in the film, in HSE06, which shifts its levels with depth.", "method": "Plane-wave PAW DFT in our DFT code, with waves that fade out about a cutoff of 510 eV and end at 561, the one k-point (¼, ¼, ¼) and 0.01 eV of Gaussian smearing. The meta-GGA r²SCAN and the screened hybrid HSE06 each relaxed all the atoms, at a fixed lattice. The learned potential PET-MAD, which knows no charge, relaxed 70 starts near this site and proposed 32 forms. Rough neutral single points, and then the relaxed states' orbitals, suggested which charges could be stable with the Fermi level between about -0.1 and 4.4 eV on HSE06's scale below. No charge past ±4 was tried, nor past ±2 in a cell that differs from the clean one only by an O atom or an added H. r²SCAN relaxed the likeliest forms, and some that were built by rule, with the charge +1, 0 or −1. In each charge that it held, it also relaxed any new form among the lowest two that another learned potential found from those forms and 32 or more distortions. That search had two rounds, whose starts and forms are counted together, repeats included. The second had more and other distortions, and handed up to twice as many forms to r²SCAN. HSE06 relaxed the lowest of them and further starts, with the charge +1, 0 or −1. Each charge's lowest state was then solved again, in every functional, with a free spin and a search for lower electronic states. A charge counts only if it stays at the defect. Its periodic images are removed by this study's own solution of Komsa and Pasquarello's model, with a Gaussian charge and a fitted dipole between layers of calculated permittivity, lined up at the far atoms. As a check, HSE06 relaxed each state again in a cell of twice the area, without that search. A layer's band edges are calculated apart, in the same functional on a k-mesh, and lined up by the potential at its inner atoms. They are the bulk material's, and lack a thin layer's confinement, though a monolayer's are those of the lone sheet. A crystal's have r²SCAN's shift from spin–orbit coupling, which nothing else has, and a glass's lie in the tails of its bands. No energy has vibrations or temperature.", "known_errors": "Against 10 measured levels of dangling bonds at Si and SiC under SiO₂, HSE06 was 0.58 eV off on average (28% of the gap). That failed our check, as it did no better between like cases than predicting no change. On Si its +1/0 levels were on average 0.31 eV too low (28%), and its 0/−1 levels 0.13 eV too high (12%). On SiC those of a C adatom over a second-layer C, which may not be the measured centre, were 2.01 eV too high (62%). Against 46 measured levels of main-group defects in bulk crystals, placed in the middle of such stacks' channels, HSE06 gave a value for 43, and was 0.13 eV off on average (7% of the gap). That missed our marks, but beat predicting no change between like cases. Against 24 measured levels of transition metals placed likewise, HSE06 was 0.18 eV off on average (13% of the gap). That passed our check. Against 9 measured levels in insulators, which are less surely assigned, HSE06 gave a value for 7, and was 0.54 eV off on average (8% of the insulator's calculated gap), mostly too low. That missed our marks, but beat predicting no change between like cases. Against 36 measured valence offsets at insulators, HSE06 was 0.73 eV off on average (36% of their size), mostly too low. That missed our marks, but beat predicting no change between like cases. HSE06's isotropic hyperfine couplings were a median of 22% from 9 measured ones. That missed our marks, but beat predicting no change between like cases. A 4×4 k-mesh moved r²SCAN's formation energies of seven defects by up to 0.03 eV (about 1%) in a stack on Si that is 12 Å wide, and a Si vacancy's by 0.18 eV (about 5%) in one of 11 Å. The search for forms had one round unless the method says two, and it can miss a lower one, above all in a glass. After one round, a harder search put some charge over 0.1 eV lower in r²SCAN in 18 of 70 random defects, by 0.55 eV on average (19% of those formation energies) and up to 1.3. After two, a third round did so in 8 of 50 others, by 0.47 eV on average (23% of those formation energies) and up to 1.0. A state with fewer than two unpaired electrons had our DFT code's light search for lower electronic states, and its standard one lowered none of 180 such states. In 139 defects, VASP's r²SCAN levels on the same structures differed by 0.02 eV on average (0.8% of the first layer's HSE06 gap).", "notes": ["The defect may have further levels in its own layer's wider gap, since a charge whose orbital lies in the bands of bixbyite In₂O₃ can't be kept on it here.", "In charge −1 it lies 5.2 Å into the amorphous Al₂O₃ from interface 1, bixbyite In₂O₃(001) under amorphous Al₂O₃.", "In HSE06 the valence band of amorphous Al₂O₃ reaches into the gap of bixbyite In₂O₃, to 0.26 eV, so a level or a Fermi level under that lies in that band.", "At a level outside the gap of bixbyite In₂O₃, one of the two charges would in time give its carrier to those bands. It stays at the defect here, since this thin cell's gap is wider or its own atoms hold it."], "conventions": "Edges, levels and orbitals count from each functional's own valence edge of bixbyite In₂O₃, where that layer comes nearest to the defect. A formation energy has the Fermi level there, and exchanges atoms with H₂ molecules. Atoms keep their numbers in the clean stack. The near atoms' places count from the defect's centre, with z across the layers. Each is at its periodic image nearest that, so a bond may cross the cell's edge. An IAO charge is an atom's charge in our DFT code's intrinsic atomic orbitals. A distortion includes any shift of whole layers against each other, which so small a cell can exaggerate.", "band_edges_eV": {"HSE06": {"bixbyite In₂O₃": {"valence": 0.0, "conduction": 2.6}, "amorphous Al₂O₃": {"valence": 0.26, "conduction": 5.7}}, "HISS": {"bixbyite In₂O₃": {"valence": 0.0, "conduction": 3.55}, "amorphous Al₂O₃": {"valence": 0.19, "conduction": 6.7}}, "TASK": {"bixbyite In₂O₃": {"valence": 0.0, "conduction": 2.67}, "amorphous Al₂O₃": {"valence": 0.32, "conduction": 6.44}}, "r²SCAN": {"bixbyite In₂O₃": {"valence": 0.0, "conduction": 1.67}, "amorphous Al₂O₃": {"valence": 0.36, "conduction": 4.73}}, "G₀W₀ from HSE06, in the bulk crystal, on HSE06's scale, with no like correction to the defect's levels": {"known_error": "G₀W₀'s edges aren't shown to be better than the hybrids'. It has no vertex terms or vibrations, its gap of Si is 1.41 eV, or 26% over the 1.12 measured at room temperature, and a start from r²SCAN made seven crystals' gaps 6 to 15% narrower.", "bixbyite In₂O₃": {"valence": -0.86, "conduction": 2.54}}}, "lowest held charges as the Fermi level rises through the gap of bixbyite In₂O₃": {"HSE06": ["+1"], "HISS": ["+1"], "TASK": ["+1"], "r²SCAN": ["+1"]}, "charge_transition_levels": [{"charges": "+1/0", "eV": {"HSE06": 5.49, "HISS": 6.24, "TASK": 4.62, "r²SCAN": 4.45}, "against bixbyite In₂O₃": {"over the conduction edge": ["HSE06", "HISS", "TASK", "r²SCAN"]}, "in_HSE06": {"both_charges_can_be_the_lowest": false, "mass_weighted_distortion_angstrom_root_u": 10.2, "note": "The two charges differ in their bonds, so the distortion and any relaxation energy include that rebonding, which may have a barrier.", "from the edges of bixbyite In₂O₃, eV": {"over_valence": 5.49, "under_conduction": -2.88}, "from the edges of amorphous Al₂O₃, eV": {"over_valence": 5.22, "under_conduction": 0.22}, "eV in a cell of twice the area": 5.37}}, {"charges": "+1/−1", "eV": {"HSE06": 3.91, "HISS": 4.6, "TASK": 3.13, "r²SCAN": 3.05}, "against bixbyite In₂O₃": {"over the conduction edge": ["HSE06", "HISS", "TASK", "r²SCAN"]}, "in_HSE06": {"both_charges_can_be_the_lowest": true, "mass_weighted_distortion_angstrom_root_u": 12.8, "note": "The two charges differ in their bonds, so the distortion and any relaxation energy include that rebonding, which may have a barrier.", "from the edges of bixbyite In₂O₃, eV": {"over_valence": 3.91, "under_conduction": -1.31}, "from the edges of amorphous Al₂O₃, eV": {"over_valence": 3.64, "under_conduction": 1.79}, "eV in a cell of twice the area": 3.86}}, {"charges": "0/−1", "eV": {"HSE06": 2.33, "HISS": 2.97, "TASK": 1.63, "r²SCAN": 1.66}, "against bixbyite In₂O₃": {"in the gap": ["HSE06", "HISS", "TASK", "r²SCAN"]}, "in_HSE06": {"both_charges_can_be_the_lowest": false, "mass_weighted_distortion_angstrom_root_u": 7.3, "note": "The two charges differ in their bonds, so the distortion and any relaxation energy include that rebonding, which may have a barrier.", "from the edges of bixbyite In₂O₃, eV": {"over_valence": 2.33, "under_conduction": 0.27}, "from the edges of amorphous Al₂O₃, eV": {"over_valence": 2.07, "under_conduction": 3.37}, "at the fixed atoms of charge −1": {"vertical_level_eV": 0.58, "relaxation_energy_eV": 1.75}, "eV in a cell of twice the area": 2.35}}], "U = E(q+1) + E(q−1) − 2E(q), in eV, by q": {"0": {"HSE06": -3.15, "HISS": -3.27, "TASK": -2.99, "r²SCAN": -2.79}}, "charge_states": [{"charge": "+1", "formation_energy_eV": {"HSE06": -3.07, "HISS": -3.83, "r²SCAN": -2.17}, "in_HSE06": {"net_spin_moment_mu_B": 0, "atoms": [{"atom": "H231", "bonds_angstrom": {"O228": 0.961}, "iao_charge": 0.4}, {"atom": "Al128", "bonds_angstrom": {"O196": 1.659, "O221": 1.783, "O213": 1.788, "O204": 1.832}, "bond_angles_degrees": [103.6, 103.7, 107.3, 113.1, 114.0, 115.3], "iao_charge": 1.31, "iao_charge_in_the_clean_stack": 1.32}, {"atom": "O228", "bonds_angstrom": {"H231": 0.961, "Al155": 1.808, "Al123": 1.871}, "bond_angles_degrees": [106.5, 113.1, 137.8], "iao_charge": -0.76, "iao_charge_in_the_clean_stack": -0.9}, {"atom": "Al133", "bonds_angstrom": {"O217": 1.864, "O210": 1.885, "O180": 1.889, "O230": 1.981, "O221": 2.064, "O165": 2.066}, "iao_charge": 1.32, "iao_charge_in_the_clean_stack": 1.32}, {"atom": "O196", "bonds_angstrom": {"Al158": 1.656, "Al128": 1.659}, "bond_angles_degrees": [151.1], "iao_charge": -0.94, "iao_charge_in_the_clean_stack": -0.88}, {"atom": "Al148", "bonds_angstrom": {"O191": 1.758, "O230": 1.828, "O198": 1.857, "O165": 1.868, "O170": 1.917}, "iao_charge": 1.29, "iao_charge_in_the_clean_stack": 1.27}, {"atom": "O210", "bonds_angstrom": {"Al138": 1.775, "Al150": 1.781, "Al133": 1.885}, "bond_angles_degrees": [116.7, 116.8, 125.9], "iao_charge": -0.87, "iao_charge_in_the_clean_stack": -0.86}, {"atom": "Al150", "bonds_angstrom": {"O204": 1.742, "O198": 1.751, "O210": 1.781, "O222": 1.822}, "bond_angles_degrees": [90.6, 95.8, 104.0, 107.6, 116.4, 138.8], "iao_charge": 1.33, "iao_charge_in_the_clean_stack": 1.28}], "new_bonds_angstrom": {"Al127–O194": 2.11, "Al133–O230": 1.98, "O228–H231": 0.96}, "broken_bonds_angstrom": {"Al128–O228": 2.89, "Al133–O196": 3.19, "Al148–O210": 2.36, "Al150–O196": 3.25}, "largest_move_of_a_host_atom_angstrom": {"within 5 Å": 0.93, "beyond": 0.5}, "included_correction_for_periodic_images_eV": 0.05, "near_atoms_angstrom": {"H231": [0.84, -1.28, 0.71], "Al145": [-0.92, 1.33, 1.73], "O189": [-0.75, -0.32, 2.3], "O228": [1.58, -1.35, 1.32], "O184": [-1.42, 0.45, -2.08], "O209": [0.59, 2.18, 1.27], "O200": [-1.91, 1.73, 0.32], "O221": [1.4, -1.81, -1.3], "O197": [1.46, 1.35, -1.83], "Al129": [1.62, -0.34, -2.28], "Al124": [2.05, 1.23, 1.59], "O166": [2.87, 0.57, 0.14], "O213": [-0.98, -2.75, 0.25], "Al136": [-0.21, 1.74, -2.44], "Al125": [-2.89, 0.87, -1.04], "O223": [-3.22, -0.58, 0.1], "Al128": [0.51, -3.2, -0.63], "Al123": [0.89, -1.14, 3.04], "Al155": [3.18, -1.2, 0.49], "O222": [2.22, 3.63, -0.11], "O217": [3.24, -0.78, -2.68], "O204": [1.43, -4.22, 0.58], "O165": [3.65, -2.6, -0.44], "O196": [0.22, -4.15, -1.96], "Al133": [2.97, -2.6, -2.39], "O191": [-3.7, -3.28, 0.03], "Al158": [-0.08, 4.53, -2.65], "O180": [2.12, -2.7, -4.07], "Al150": [2.86, -4.83, -0.21], "O210": [3.06, -4.42, -1.93], "O230": [4.95, -2.57, -2.49], "Al138": [3.11, 4.37, -3.07], "Al148": [-5.07, -3.64, -1.02], "O198": [4.57, -5.01, 0.13], "O170": [-4.21, -5.05, -1.99]}}, "change of HSE06's formation energy in a cell of twice the area, eV": 0.12, "higher_forms_without_the_electronic_search": {"r²SCAN": [{"eV_higher": 0.29, "net_spin_moment_mu_B": 0, "new_bonds_angstrom": {"Al124–O228": 1.85, "Al127–O194": 2.13, "Al133–O230": 1.98, "O209–H231": 0.98}, "broken_bonds_angstrom": {"Al128–O228": 3.03, "Al133–O196": 3.16, "Al148–O210": 2.42, "Al150–O196": 3.17, "Al157–O209": 2.47}}, {"eV_higher": 0.38, "net_spin_moment_mu_B": 0, "new_bonds_angstrom": {"Al133–O230": 2.07, "Al139–O204": 2.14, "O222–H231": 0.98}, "broken_bonds_angstrom": {"Al128–O204": 2.95, "Al133–O196": 2.99}}, {"eV_higher": 0.42, "net_spin_moment_mu_B": 0, "new_bonds_angstrom": {"O178–H231": 1.0}}, {"eV_higher": 0.55, "net_spin_moment_mu_B": 0, "new_bonds_angstrom": {"Al138–O170": 1.91, "O178–H231": 0.98}, "broken_bonds_angstrom": {"Al138–O178": 2.57}}, {"eV_higher": 0.61, "net_spin_moment_mu_B": 0, "new_bonds_angstrom": {"O197–H231": 1.0}, "broken_bonds_angstrom": {"Al146–O197": 2.42}}, {"eV_higher": 0.68, "net_spin_moment_mu_B": 0, "new_bonds_angstrom": {"Al132–O175": 1.94, "Al158–O229": 1.94, "Al163–O215": 1.96, "O178–H231": 0.98}, "broken_bonds_angstrom": {"Al139–O175": 2.41, "Al158–O178": 3.02}}, {"eV_higher": 0.88, "net_spin_moment_mu_B": 0, "new_bonds_angstrom": {"O181–H231": 0.99}}]}}, {"charge": "0", "formation_energy_eV": {"HSE06": 2.42, "HISS": 2.41, "r²SCAN": 2.28}, "in_HSE06": {"net_spin_moment_mu_B": 1, "atoms": [{"atom": "H231", "bonds_angstrom": {}, "iao_charge": 0.08}], "largest_move_of_a_host_atom_angstrom": {"within 5 Å": 0.03, "beyond": 0.02}, "hirshfeld_spins": {"H231": 0.61}, "hyperfine_couplings_MHz": [{"atom": "H231", "isotope": "H-1", "isotropic": 1393.2, "principal_values": [1388.7, 1393.5, 1397.5]}, {"atom": "O189", "isotope": "O-17", "isotropic": -24.8, "principal_values": [-37.6, -18.5, -18.2]}, {"atom": "O209", "isotope": "O-17", "isotropic": -12.0, "principal_values": [-21.4, -7.4, -7.2]}, {"atom": "O184", "isotope": "O-17", "isotropic": -11.4, "principal_values": [-20.5, -6.9, -6.9]}], "localised_orbitals": [{"eV": 4.8, "spin": "down", "filling": 0.0, "share_on_the_near_atoms": 0.83, "largest_shares": {"H231": 0.56}}], "included_correction_for_periodic_images_eV": 0.0, "near_atoms_angstrom": {"H231": [0.0, 0.0, 0.0], "Al145": [-0.9, 1.29, 1.7], "O189": [-0.8, -0.36, 2.29], "O221": [1.21, -1.63, -1.39], "O228": [1.5, -1.6, 1.18], "O184": [-1.34, 0.6, -2.1], "O200": [-1.9, 1.76, 0.32], "O209": [0.59, 2.22, 1.28], "Al124": [2.02, 1.22, 1.51], "O197": [1.54, 1.47, -1.93], "O166": [2.83, 0.56, 0.09], "Al128": [0.76, -2.79, -0.06], "Al129": [1.69, -0.24, -2.35], "O213": [-1.01, -2.82, 0.31], "Al136": [-0.15, 1.92, -2.43], "Al125": [-2.84, 0.9, -1.04], "O223": [-3.17, -0.57, 0.11]}}, "change of HSE06's formation energy in a cell of twice the area, eV": 0.0, "higher_forms_without_the_electronic_search": {"HSE06": [{"eV_higher": 0.03, "net_spin_moment_mu_B": 1}], "r²SCAN": [{"eV_higher": 0.04, "net_spin_moment_mu_B": 1, "new_bonds_angstrom": {"Al133–O230": 2.17, "Al139–O204": 2.03}, "broken_bonds_angstrom": {"Al128–O204": 2.73, "Al133–O196": 2.93}}]}}, {"charge": "−1", "formation_energy_eV": {"HSE06": 4.75, "HISS": 5.37, "r²SCAN": 3.94}, "in_HSE06": {"net_spin_moment_mu_B": 0, "atoms": [{"atom": "H231", "bonds_angstrom": {"Al153": 1.749, "Al163": 1.773}, "bond_angles_degrees": [119.2], "iao_charge": -0.26}], "new_bonds_angstrom": {"Al153–H231": 1.75, "Al163–H231": 1.77}, "largest_move_of_a_host_atom_angstrom": {"within 5 Å": 0.32, "beyond": 0.11}, "localised_orbitals": [{"eV": 1.23, "spin": "both", "filling": 1.0, "share_on_the_near_atoms": 0.89, "largest_shares": {"H231": 0.39, "O170": 0.14, "O183": 0.09, "O182": 0.07}}], "included_correction_for_periodic_images_eV": 0.08, "near_atoms_angstrom": {"Al145": [-0.98, 1.34, 1.66], "O189": [-0.83, -0.32, 2.27], "O221": [1.18, -1.65, -1.4], "O228": [1.45, -1.61, 1.17], "O184": [-1.33, 0.57, -2.11], "O209": [0.55, 2.18, 1.28], "O200": [-1.92, 1.81, 0.27], "Al124": [2.0, 1.22, 1.53], "O166": [2.78, 0.54, 0.11], "Al128": [0.71, -2.79, -0.06], "O197": [1.57, 1.43, -1.95], "Al129": [1.7, -0.27, -2.35], "O213": [-1.05, -2.81, 0.32], "Al136": [-0.12, 1.86, -2.45], "Al125": [-2.82, 0.9, -1.03], "O223": [-3.19, -0.58, 0.11], "Al163": [-1.92, 3.62, -0.34], "H231": [-2.18, 4.96, -1.47], "Al153": [-2.97, 4.65, -3.0]}}, "change of HSE06's formation energy in a cell of twice the area, eV": 0.02, "higher_forms_without_the_electronic_search": {"HSE06": [{"eV_higher": 0.13, "net_spin_moment_mu_B": 0, "new_bonds_angstrom": {"Al124–H231": 1.76, "Al145–H231": 1.75}}], "r²SCAN": [{"eV_higher": 0.1, "net_spin_moment_mu_B": 0, "new_bonds_angstrom": {"Al124–H231": 1.76, "Al145–H231": 1.75}}, {"eV_higher": 0.15, "net_spin_moment_mu_B": 0, "new_bonds_angstrom": {"Al124–H231": 1.73, "Al126–O179": 2.26, "Al132–O175": 2.18, "Al145–H231": 1.77}}, {"eV_higher": 0.63, "net_spin_moment_mu_B": 0, "new_bonds_angstrom": {"Al129–H231": 1.74, "Al133–O230": 2.12, "Al136–H231": 1.92, "Al139–O204": 1.98}, "broken_bonds_angstrom": {"Al128–O204": 2.75, "Al133–O196": 3.05}}, {"eV_higher": 1.0, "net_spin_moment_mu_B": 0, "new_bonds_angstrom": {"In46–O117": 2.21, "Al124–O222": 1.85, "Al138–H231": 1.78, "Al150–H231": 1.68}, "broken_bonds_angstrom": {"O117–Al121": 2.61, "Al133–O165": 2.54, "Al150–O222": 2.89}}, {"eV_higher": 1.23, "net_spin_moment_mu_B": 0, "new_bonds_angstrom": {"Al124–O222": 2.01, "Al133–O230": 2.27, "Al138–H231": 1.76, "Al146–H231": 1.78, "Al150–H231": 1.67}, "broken_bonds_angstrom": {"Al133–O196": 2.9, "Al150–O165": 2.81}}]}}], "agreement_of_the_functionals": {"formation_energies_of_one_sign": "3 of 3"}, "run_times": ["r²SCAN relaxation in our DFT code (230 atoms): 73 s on 16 vCPUs (AMD EPYC).", "search of the defect's forms with the learned potential PET-MAD, 2 runs (231 atoms): 253 to 289 s each on 16 vCPUs (Intel Xeon).", "r²SCAN single point with a search for lower states in our DFT code (230 atoms): 100 s on 16 vCPUs (AMD EPYC).", "r²SCAN rough single points on the proposed forms in our DFT code, 8 runs (231 atoms): 75 to 162 s each on 16 vCPUs (AMD EPYC, AMD EPYC 9755, Intel Xeon).", "r²SCAN relaxation in our DFT code, 31 runs (230 to 231 atoms): 10 to 19 s each on one H100.", "relaxations with a learned potential, and not DFT, 6 runs (231 atoms): 10 to 22 s each on one shared H100.", "r²SCAN single point with a search for lower states in our DFT code, 3 runs (231 atoms): 11 to 13 s each on one H100.", "HSE06 relaxation in our DFT code (230 atoms): 186 s on 16 vCPUs (AMD EPYC).", "HSE06 single point with a search for lower states in our DFT code (230 atoms): 371 s on 32 vCPUs (AMD EPYC).", "HSE06 relaxation in our DFT code, 8 runs (231 to 461 atoms): 13 to 49 s each on one H100.", "HSE06 single point with a search for lower states in our DFT code, 4 runs (231 atoms): 30 to 58 s each on one H100.", "HISS single point with a search for lower states in our DFT code, 3 runs (231 atoms): 44 to 64 s each on one H100.", "HISS single point with a search for lower states in our DFT code (230 atoms): 462 s on 32 vCPUs (AMD EPYC).", "TASK single point with a search for lower states in our DFT code, 3 runs (231 atoms): 11 to 12 s each on one H100.", "TASK single point with a search for lower states in our DFT code (230 atoms): 94 s on 16 vCPUs (AMD EPYC).", "HSE06 relaxation in our DFT code (460 atoms): 26 s on one H200."]}